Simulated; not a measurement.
{"formula": "SnSe2", "space_group": "P-3m1", "property": "relaxed structure and ground state", "method": {"name": "BEEF-vdW", "program": "VASP 6.6.1", "in_general": "The crystal is relaxed with density functional theory in VASP, a plane-wave PAW code, using BEEF-vdW, a nonlocal van der Waals functional that was trained on molecules, solids and surfaces, with spin. DFT starts from a learned potential's guess (PET-MAD or PET-OMat) where that lies near the starting structure, and from the starting structure too where the guess goes far. A few collinear magnetic orders are tried wherever a moment survives, and the relaxation keeps the starting symmetry unless such an order lowers it. All this is at 0 K, for perfectly ordered crystals, without zero-point energy, spin–orbit coupling or a Hubbard U. VASP gives the energies, forces and stresses, and our own optimiser moves the atoms and the cell, with the stress corrected for the finite cutoff."}, "structure": {"cell": {"a": 3.902, "c": 6.76}, "sites": [["Sn", "1a", 0, 0, 0], ["Se", "2d", "1/3", "2/3", 0.2367]], "relaxed_in": "BEEF-vdW", "starting_structure": "a measured one from the Crystallography Open Database", "before_relaxation": {"space_group": "P-3m1", "cell": {"a": 3.811, "c": 6.136}, "sites": [["Sn", "1a", 0, 0, 0], ["Se", "2d", "1/3", "2/3", 0.249]]}}, "values": {"volume_Å3_per_atom": 29.72, "density_g_per_cm3": 5.15, "formation_energy_eV_per_atom": -0.331, "band_gap_eV": 0.72, "least_direct_gap_eV": 1.1, "magnetic_order": "none"}, "measured": ["Measured at an unlisted temperature: a = 3.811 Å and c = 6.136 Å (Liu and Chang, Journal of Alloys and Compounds, 1992; COD 1548807). The relaxed volume is 15.5% larger. In the measured cell, the relaxed fractional coordinates put every atom within 0.08 Å of its measured place."], "notes_on_the_results": {"notes": ["Relaxed SnSe₂: space group P-3m1, 3 atoms in the primitive cell, 29.72 Å³ per atom, 5.15 g/cm³", "Neighbours: Sn has 6 Se at 2.76 Å [SnSe₆ octahedron]. Se has 3 Sn at 2.76 Å. The shortest Sn–Sn distance is 3.90 Å.", "The strongest bonds, judged by their lengths, form layers, and the shortest contact between those is Se–Se at 4.21 Å.", "Formation energy: −0.331 eV per atom, from grey Sn (space group Fd-3m) and trigonal Se (space group P3_121).", "Magnetism: no moments survive from a start with parallel spins.", "Band gap (BEEF-vdW): 0.72 eV, indirect, from a point near k = (0.16, 0, 0.11) to a point near k = (0, 0.47, 0.4). The least direct gap is 1.10 eV, at a point near k = (0, 0.47, 0.32). Here k is in the reciprocal axes of the conventional cell."]}, "run_times": {"this_calculation": ["VASP, BEEF-vdW single point (3 atoms, 75 k-points, spin-polarised, light settings): 15 s on 16 vCPUs (Intel Xeon).", "The learned potential PET-OMat, finite-difference Hessian to precondition DFT's relaxation, 2 runs (3 atoms): 8 to 9 s each on 4 vCPUs (Intel Xeon).", "VASP, BEEF-vdW relaxation, 2 runs (3 atoms, 3 steps): 35 s (144 k-points) and 67 s (288 k-points) on 16 vCPUs.", "VASP, BEEF-vdW single point with band energies (3 atoms, 288 k-points, bands at 256 k-points): 66 s on 16 vCPUs (AMD EPYC).", "Together these used 50 vCPU-minutes."]}}